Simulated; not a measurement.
{"formula": "SrCo2Ga2", "space_group": "I4/mmm", "property": "optical response and colour of a metal", "method": {"name": "r²SCAN", "program": "dft", "known_error": "In our tests on 21 metals, its reflectance near 633 nm missed the measured one by 4 percentage points in the median, but by 19 to 28 in copper, TiN and AuAl₂, and in an earlier test by 38 in VN."}, "notes": ["The spectrum is that of independent particles, without local fields or spin–orbit coupling. The free electrons' damping isn't calculated, but taken as 0.1 eV. The transitions between bands are smeared by 0.1 eV, and their lifetimes, which would smooth peaks and dips, are left out.", "A reflectance is a flat surface's at normal incidence, and the colour is that of its mirror reflection in daylight. They and ε are means over polarisations. The film is free-standing and has that mean ε, and the sunlight is AM1.5G. The sphere is far smaller than the wavelength, and a value for a range is a mean over photon energy.", "These are the figures of the magnetic order that is given, and can change much with that order. The plasma energy and colour can be far off if the moments are false.", "The remaining notes are on the crystal's structure and ground state.", "r²SCAN puts the magnetic metals Cr, Fe and Co too low in energy beside many of their compounds, so one that has been made can seem unstable, most of all where that element is among its competing phases.", "r²SCAN can give a metal moments that are too large, or that the real one lacks, and can choose the wrong order."], "caution": "Some of these results are doubtful; see the notes after them.", "values": {"unscreened_plasma_energy_of_free_electrons_eV": null, "polarisation_of_plasmon_and_onset": "none, as they are those of the mean ε", "lowest_plasmon_eV": null, "interband_onset_eV": null, "reflectance_percent": {"450 nm": 51, "550 nm": 52, "633 nm": 53, "650 nm": 54}, "permittivity_at_633_nm": {"ε1": -1.6, "ε2": 17}, "interband_ε2": {"0.5 eV": 38, "0.75 eV": 42, "1 eV": 31, "1.25 eV": 37, "1.5 eV": 33, "2 eV": 17, "3 eV": 9.0, "5 eV": 5.6}, "plasmonic_quality_−ε1/ε2_at_633_nm": 0.09, "colour_CIELAB": {"L*": 77, "a*": -1, "b*": 2, "C*": 2}, "sunlight_absorbed_by_an_opaque_piece_percent": 44, "daylight_through_a_10_nm_film_percent": 27, "width_of_hyperbolic_range_eV": 0.0, "absorption_of_a_small_sphere_in_water_um2_per_um3": {"400 to 700 nm": 20, "700 to 1350 nm": 4.1}, "mean_interband_ε2_from_800_to_2500_nm": 37}, "structure": {"cell": {"a": 4.238, "c": 10.228}, "sites": [["Sr", "2a", 0, 0, 0], ["Co", "4d", 0, 0.5, 0.25], ["Ga", "4e", 0, 0, 0.3513]], "relaxed_in": "r²SCAN", "starting_structure": "a calculated one from the Alexandria database"}, "ground_state": {"method": "r²SCAN", "program": "dft", "energy_above_hull_meV_per_atom": 204, "magnetic_order": "antiferromagnetic"}, "notes_on_the_results": {"notes": ["In this method it is a semimetal, whose few free carriers depend on how the Fermi level is smeared. Their plasma energy comes out about 0.8 eV (0.9 across c and 0.6 along c), which is too rough to count as a value, and the plasmon gets none either.", "Up to 8 eV, the mean ε₂ of the transitions between bands has local peaks of 50 at 0.6 eV, 40 at 1.3 eV and 8.1 at 4.4 eV. It is already over 1 at 0.3 eV, the lowest energy that is looked at, so no onset is given.", "At 633 nm, depending on the polarisation, it reflects 55% across c and 49% along c, a contrast of 6 points.", "Between 0.5 and 5 eV, a small sphere of it in water absorbs with its most prominent peak at 3.84 eV, where its cross-section for each volume is 61 μm² per μm³ and ε is −1.8 + 4.9i for the polarisation that absorbs most. The sphere's plasmon needs ε₁ near −3.5 and a small ε₂.", "From 4.68 eV to 5.73 eV, ε₁ is negative for one polarisation and positive for another, and that is the widest of several such stretches. But to count as hyperbolic it has to be larger in size than ε₂ in both, and no such range is 0.05 eV wide. Within that stretch it comes nearest at 4.96 eV, where ε is 1.4 + 5.3i across c and −1.7 + 5.9i along c."]}, "run_times": {"this_property": ["r²SCAN single point with independent-particle optics (5 atoms, 972 k-points, 486-point k-mesh for the optics, 79 bands, k·p interpolation between the k-points, spin-polarised): 99 s on 4 vCPUs (AMD EPYC)."]}}